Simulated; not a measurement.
{"material": "amorphous Ga₀.₇La₀.₃O₁.₅ on GaN", "family": "amorphous insulators on GaN and silicon carbide", "design": {"channel": "GaN", "host": "Ga", "guest": "La", "share": 0.3, "nitrogen": 0}, "what": "one cell of amorphous Ga₀.₇La₀.₃O₁.₅", "formula": "Ga31La13O66", "method": "Quenched from the melt with the learned potential PET-MAD, which also gave the vibrations, and relaxed with its cell in r²SCAN (our DFT code). The gap with vibrations is from one snapshot, so its difference from the gap at rest is noisy. A gap is at Γ. It passes over one filled level for every 20 anions, and up to as many empty ones that are spread over fewer than ten atoms. The optical permittivity is from r²SCAN in VASP.", "check_against_measurements": {"summary": "Barriers for holes were compared with 18 photoemission values from three groups, mostly of simple oxides on GaN. A change of insulator within one group's values was 0.63 eV off, against 1.03 eV for predicting no change, but among the metal oxides alone it was hardly better than predicting no change. Barriers for electrons failed the same check (1.6 eV off, no better than no change), and oxynitrides, the interface's own dipole and the other properties are unchecked.", "properties": {"barrier for holes": {"bar": "missed, with an error in a change of 0.63 eV, where 0.5 was allowed and predicting no change gives 1.03", "least_change_taken_as_resolved": "0.65 eV"}}, "failed": {"barrier for electrons": "an error in a change of 1.63 eV, against a bar of 0.50 and 1.60 for predicting no change"}}, "known_limit": "Against 12 measured cases on GaN and SiC, ten of this method's conduction edges were within about 0.8 eV, as often high as low. MgO's was about 3 eV too low, and that of an oxide of Al and Ti 1.5 eV too high. So a change in the barrier for electrons between insulators was no better than predicting none.", "caveats": ["By our own rule, a cell is partly crystallised if its cations' strongest Bragg peak is over half a perfect crystal's. Glassy ones have 0.15 to 0.4 of it, and some lie between.", "The hybrid's gaps of these glasses can miss those of real films by about 2 eV either way. Silica's is 9.9 eV against a measured 8.9 (Afanas'ev and Stesmans, 2000), and MgO's barriers on GaN are 2.3 eV for holes and 0.1 for electrons, against a measured 1.2 and 2.8 (Supardan and colleagues, 2019)."], "quench_ps": 14.7, "partly_crystallised": false, "density_g_cm3": 5.497, "optical_permittivity_zz": 3.683, "gap_ev": {"r2scan": 3.238, "hse06": 4.27, "dielectric_dependent_pbe0": 5.204, "dielectric_dependent_pbe0_with_vibrations": 5.058}, "cations": {"Ga": {"anions_around": 4.323, "median_bond_angstrom": 1.87}, "La": {"anions_around": 7.0, "median_bond_angstrom": 2.503}}, "largest_force_left_ev_angstrom": 0.039, "structure_from_learned_potential": {"lattice_angstrom": [[11.486, 0.0, 0.0], [0.0, 11.486, 0.0], [0.0, 0.0, 11.486]], "sites_fractional": [["Ga", 0.7844, 0.2116, 0.8682], ["O", 0.4786, 0.8522, 0.3436], ["O", 0.3539, 0.8172, 0.7541], ["La", 0.0124, 0.5268, 0.3637], ["O", 0.718, 0.483, 0.622], ["La", 0.9503, 0.1214, 0.1264], ["O", 0.1747, 0.8411, 0.8792], ["O", 0.6299, 0.3804, 0.315], ["La", 0.5449, 0.7852, 0.1524], ["O", 0.002, 0.9382, 0.0568], ["O", 0.6981, 0.7506, 0.4901], ["O", 0.392, 0.7296, 0.0095], ["O", 0.2392, 0.5281, 0.9898], ["Ga", 0.0713, 0.2517, 0.8826], ["O", 0.9422, 0.1989, 0.7976], ["Ga", 0.339, 0.8409, 0.9125], ["La", 0.4636, 0.2662, 0.3882], ["La", 0.575, 0.093, 0.6861], ["La", 0.3669, 0.0577, 0.1501], ["O", 0.3943, 0.4657, 0.4678], ["Ga", 0.8016, 0.7959, 0.3741], ["O", 0.3851, 0.7184, 0.5261], ["O", 0.155, 0.1256, 0.9254], ["La", 0.9115, 0.3482, 0.6075], ["O", 0.7267, 0.8901, 0.269], ["Ga", 0.301, 0.1101, 0.8652], ["O", 0.5346, 0.3929, 0.0346], ["Ga", 0.0242, 0.8975, 0.9091], ["O", 0.917, 0.769, 0.9056], ["Ga", 0.4973, 0.2705, 0.9197], ["O", 0.7377, 0.2409, 0.7117], ["O", 0.2635, 0.2319, 0.5241], ["La", 0.9672, 0.7072, 0.6723], ["Ga", 0.1783, 0.5124, 0.8412], ["Ga", 0.7259, 0.8709, 0.6049], ["O", 0.5845, 0.998, 0.1024], ["Ga", 0.2644, 0.6632, 0.084], ["Ga", 0.0101, 0.6566, 0.9844], ["O", 0.2504, 0.0354, 0.7103], ["O", 0.0174, 0.9358, 0.7526], ["O", 0.0222, 0.3101, 0.0264], ["O", 0.5649, 0.3941, 0.821], ["Ga", 0.0238, 0.9431, 0.415], ["O", 0.4124, 0.4255, 0.2358], ["O", 0.6148, 0.1559, 0.8943], ["Ga", 0.7896, 0.623, 0.1573], ["Ga", 0.467, 0.7724, 0.6557], ["O", 0.31, 0.6403, 0.2365], ["O", 0.8981, 0.3559, 0.226], ["O", 0.1615, 0.3562, 0.7998], ["Ga", 0.1194, 0.8979, 0.1613], ["Ga", 0.7672, 0.2998, 0.3007], ["O", 0.7202, 0.485, 0.1097], ["Ga", 0.6656, 0.0143, 0.9656], ["O", 0.2808, 0.8753, 0.1699], ["O", 0.4329, 0.0595, 0.5216], ["Ga", 0.2777, 0.0753, 0.5582], ["O", 0.8146, 0.0806, 0.963], ["O", 0.0407, 0.5888, 0.8415], ["O", 0.9077, 0.8546, 0.4901], ["O", 0.2637, 0.5511, 0.7087], ["Ga", 0.8295, 0.1035, 0.4604], ["Ga", 0.566, 0.4595, 0.1863], ["O", 0.072, 0.8368, 0.3047], ["O", 0.7613, 0.1615, 0.2148], ["O", 0.5372, 0.6308, 0.6668], ["La", 0.2741, 0.8042, 0.3658], ["O", 0.1952, 0.6037, 0.439], ["Ga", 0.8905, 0.4019, 0.0698], ["Ga", 0.6693, 0.0355, 0.2355], ["O", 0.7672, 0.7483, 0.7174], ["O", 0.5264, 0.2866, 0.5912], ["O", 0.561, 0.8937, 0.6165], ["O", 0.9298, 0.5603, 0.0831], ["O", 0.0176, 0.3487, 0.4521], ["Ga", 0.9201, 0.0563, 0.7094], ["O", 0.7936, 0.3559, 0.9419], ["Ga", 0.1965, 0.885, 0.7227], ["Ga", 0.7501, 0.7593, 0.9088], ["O", 0.1747, 0.9976, 0.4597], ["Ga", 0.2513, 0.6462, 0.5833], ["O", 0.1558, 0.7773, 0.6114], ["Ga", 0.6835, 0.61, 0.7169], ["O", 0.9581, 0.5504, 0.5632], ["O", 0.7283, 0.7382, 0.0698], ["O", 0.3737, 0.2135, 0.008], ["O", 0.6418, 0.876, 0.8935], ["Ga", 0.5387, 0.9672, 0.4362], ["O", 0.5384, 0.0847, 0.315], ["O", 0.6959, 0.0111, 0.4882], ["Ga", 0.3001, 0.5082, 0.3375], ["O", 0.7048, 0.597, 0.8757], ["O", 0.3124, 0.2119, 0.265], ["O", 0.3778, 0.9903, 0.9415], ["O", 0.9409, 0.0656, 0.3458], ["La", 0.1292, 0.2096, 0.3642], ["O", 0.1168, 0.7278, 0.0798], ["O", 0.4052, 0.2071, 0.7854], ["Ga", 0.6613, 0.4579, 0.9505], ["O", 0.7725, 0.9942, 0.7059], ["O", 0.582, 0.6131, 0.2468], ["Ga", 0.6345, 0.3597, 0.68], ["O", 0.7829, 0.2571, 0.4542], ["O", 0.9497, 0.1204, 0.5686], ["O", 0.135, 0.067, 0.1977], ["La", 0.3399, 0.3629, 0.6575], ["O", 0.8425, 0.656, 0.3033], ["La", 0.5672, 0.5948, 0.4503], ["La", 0.2695, 0.3577, 0.1078], ["O", 0.1744, 0.4183, 0.2805]]}, "structure_after_r2scan": {"lattice_angstrom": [[11.452, -0.16, -0.038], [-0.16, 11.472, -0.069], [-0.038, -0.069, 11.553]], "sites_fractional": [["Ga", 0.7841, 0.2122, 0.8697], ["O", 0.4701, 0.8701, 0.33], ["O", 0.3505, 0.806, 0.7552], ["La", 0.0117, 0.5226, 0.3626], ["O", 0.7193, 0.4861, 0.6287], ["La", 0.9519, 0.1175, 0.1245], ["O", 0.1731, 0.8396, 0.876], ["O", 0.6346, 0.3846, 0.3177], ["La", 0.5489, 0.7841, 0.1524], ["O", 0.9997, 0.9352, 0.0534], ["O", 0.6915, 0.7553, 0.4888], ["O", 0.3916, 0.7314, 0.011], ["O", 0.2376, 0.5283, 0.9891], ["Ga", 0.0732, 0.2468, 0.8828], ["O", 0.9405, 0.2015, 0.7974], ["Ga", 0.3385, 0.8378, 0.9114], ["La", 0.4646, 0.2695, 0.3904], ["La", 0.5722, 0.0942, 0.6854], ["La", 0.3709, 0.0546, 0.1507], ["O", 0.3912, 0.4664, 0.4704], ["Ga", 0.7983, 0.7976, 0.3748], ["O", 0.3846, 0.7206, 0.5243], ["O", 0.1473, 0.1131, 0.9131], ["La", 0.9119, 0.3468, 0.6062], ["O", 0.7245, 0.8942, 0.2721], ["Ga", 0.2995, 0.1067, 0.8656], ["O", 0.5307, 0.3886, 0.0392], ["Ga", 0.0271, 0.9025, 0.9047], ["O", 0.9186, 0.7678, 0.9008], ["Ga", 0.4956, 0.2671, 0.9216], ["O", 0.7367, 0.2445, 0.7151], ["O", 0.2678, 0.2296, 0.5254], ["La", 0.9627, 0.7064, 0.6696], ["Ga", 0.1776, 0.5123, 0.84], ["Ga", 0.7201, 0.8717, 0.609], ["O", 0.5844, 0.9979, 0.102], ["Ga", 0.2622, 0.665, 0.084], ["Ga", 0.0098, 0.6572, 0.9772], ["O", 0.2591, 0.0283, 0.7071], ["O", 0.0165, 0.9366, 0.7492], ["O", 0.0246, 0.3039, 0.0273], ["O", 0.5656, 0.3929, 0.8263], ["Ga", 0.0235, 0.9421, 0.4117], ["O", 0.416, 0.4285, 0.242], ["O", 0.6133, 0.1542, 0.8958], ["Ga", 0.7989, 0.6258, 0.1569], ["Ga", 0.4659, 0.7681, 0.6572], ["O", 0.3071, 0.6393, 0.2347], ["O", 0.8975, 0.3666, 0.2263], ["O", 0.1663, 0.3531, 0.805], ["Ga", 0.1161, 0.8957, 0.1584], ["Ga", 0.7686, 0.3009, 0.2996], ["O", 0.713, 0.4941, 0.1117], ["Ga", 0.664, 0.0129, 0.9642], ["O", 0.2769, 0.8761, 0.1676], ["O", 0.4358, 0.0602, 0.5179], ["Ga", 0.2804, 0.0733, 0.5571], ["O", 0.8143, 0.0816, 0.9624], ["O", 0.0387, 0.5843, 0.8373], ["O", 0.9069, 0.8567, 0.489], ["O", 0.2573, 0.5479, 0.7036], ["Ga", 0.8306, 0.1026, 0.4601], ["Ga", 0.5684, 0.4644, 0.1912], ["O", 0.07, 0.8363, 0.3015], ["O", 0.7661, 0.1655, 0.209], ["O", 0.533, 0.6258, 0.6684], ["La", 0.2728, 0.804, 0.3634], ["O", 0.1948, 0.6032, 0.4356], ["Ga", 0.8986, 0.3995, 0.0689], ["Ga", 0.6725, 0.0388, 0.232], ["O", 0.7648, 0.7497, 0.7165], ["O", 0.527, 0.2921, 0.5922], ["O", 0.5592, 0.8939, 0.6309], ["O", 0.9308, 0.5599, 0.0779], ["O", 0.021, 0.3462, 0.4524], ["Ga", 0.9201, 0.0566, 0.7095], ["O", 0.7926, 0.356, 0.9483], ["Ga", 0.1991, 0.8795, 0.7207], ["Ga", 0.7531, 0.7597, 0.915], ["O", 0.1762, 0.9965, 0.457], ["Ga", 0.2501, 0.645, 0.581], ["O", 0.1534, 0.7734, 0.6081], ["Ga", 0.6789, 0.6113, 0.7236], ["O", 0.956, 0.5492, 0.5582], ["O", 0.7373, 0.7423, 0.0754], ["O", 0.3663, 0.2097, 0.0056], ["O", 0.6406, 0.8687, 0.9022], ["Ga", 0.5405, 0.9774, 0.4268], ["O", 0.5481, 0.0975, 0.3129], ["O", 0.6931, 0.012, 0.4916], ["Ga", 0.3005, 0.5096, 0.339], ["O", 0.7032, 0.5979, 0.8803], ["O", 0.3176, 0.2103, 0.2637], ["O", 0.3776, 0.9889, 0.9396], ["O", 0.9414, 0.065, 0.3464], ["La", 0.1337, 0.2094, 0.3637], ["O", 0.1157, 0.7278, 0.0768], ["O", 0.4043, 0.2061, 0.7859], ["Ga", 0.6605, 0.4576, 0.9562], ["O", 0.77, 0.9967, 0.7088], ["O", 0.5783, 0.6181, 0.2571], ["Ga", 0.6357, 0.3621, 0.6862], ["O", 0.7848, 0.2556, 0.4511], ["O", 0.9478, 0.1235, 0.5708], ["O", 0.1333, 0.0665, 0.1963], ["La", 0.3415, 0.3639, 0.6605], ["O", 0.844, 0.6581, 0.3056], ["La", 0.5742, 0.5847, 0.4558], ["La", 0.2785, 0.3609, 0.1084], ["O", 0.1765, 0.4137, 0.2786]]}, "run_times": ["r²SCAN and HSE06 on the channel's crystal in our DFT code (4 atoms): 11 s on 16 vCPUs (Intel Xeon).", "melt, quench and vibrations of the glass with PET-MAD, 6 runs (110 atoms): 2,266 to 2,457 s each on 4 vCPUs (AMD EPYC).", "r²SCAN relaxation of the glass in our DFT code, 6 runs (110 atoms): 172 to 294 s each on 16 vCPUs (AMD EPYC, Intel Xeon).", "levels of the glass in our DFT code, once with HSE06 and twice with dielectric-dependent PBE0, 6 runs (110 atoms): 344 to 837 s each on 16 vCPUs (AMD EPYC, Intel Xeon).", "melt and quench of the insulator on the channel with PET-MAD, 10 runs (292 atoms): 1,285 to 3,091 s each on 16 vCPUs (AMD EPYC).", "r²SCAN relaxation of the stack in our DFT code, 10 runs (382 atoms): 382 to 869 s each on 16 vCPUs (Intel Xeon)."]}